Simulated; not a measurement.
{"formula": "RbKTcBr6", "space_group": "P-31c", "property": "relaxed structure and formation energy", "method": {"name": "r²SCAN+rVV10", "program": "dft"}, "notes": ["The hull is built from a list of measured and predicted phases of these elements, in the same method. Most of those were relaxed by a learned potential and then loosely by DFT, which in a few left the potential's cell as it was.", "In our tests the cohesive energies of 22 transition metals missed by 0.4 eV per atom on average, and a compound carries its elements' errors in proportion.", "The density takes Tc's mass number as 98.", "The formation energy is relative to bcc Rb, bcc K, hcp Tc and solid Br₂.", "Our list of phases has no other structure of this formula, so none was compared.", "Technetium has no stable isotope, so this crystal is radioactive.", "Its gap is called direct or indirect in the zone of the magnetic cell, which is twice as large as the crystal's primitive cell and folds its bands.", "Without a U, the gap in r²SCAN+rVV10 of a compound with moments on an open d shell can be several times too narrow.", "r²SCAN+rVV10 can choose the wrong magnetic order, or give one to a crystal that really has none."], "values": {"formation_energy_eV_per_atom": -1.194, "energy_above_hull_meV_per_atom": 99, "cohesive_energy_eV_per_atom": 3.12, "band_gap_eV": 1.99, "gap_is_direct": false, "least_direct_gap_eV": 2.02, "density_g_per_cm3": 3.58, "volume_Å3_per_atom": 36.22, "magnetic_order": "antiferromagnetic", "kind_of_order_is_decided_in_this_method": true, "net_moment_μB_per_formula_unit": 0.0, "dimensions_of_bonding": 3, "is_polar": false, "nearest_neighbours_Å": {"Tc–Br": 2.52, "K–Br": 3.27, "Rb–Br": 3.37}, "neighbours": {"Rb": "6 Br at 3.37 Å [RbBr₆ octahedron, angles 80 to 100°]", "K": "6 Br at 3.27 Å", "Tc": "6 Br at 2.52 Å [TcBr₆ octahedron]", "Br": "1 Tc at 2.52 Å, 1 K at 3.27 Å and 1 Rb at 3.37 Å"}, "lowest_mixture_of_other_formulas": [{"formula": "K2TcBr6", "space_group": "P2_1/c", "share_of_atoms": 0.5, "formation_energy_eV_per_atom": -1.272, "structure_is_by_analogy": true}, {"formula": "Rb2TcBr6", "space_group": "Fm-3m", "share_of_atoms": 0.5, "formation_energy_eV_per_atom": -1.314, "structure_is_by_analogy": true}], "energy_above_that_mixture_meV_per_atom": 99}, "structure": {"cell": {"a": 7.872, "c": 12.147}, "sites": [["Rb", "2b", 0, 0, 0], ["K", "2c", "1/3", "2/3", 0.25], ["Tc", "2d", "2/3", "1/3", 0.25], ["Br", "12i", 0.0702, 0.4087, 0.6293]], "relaxed_in": "r²SCAN+rVV10", "before_relaxation": {"source": "a calculated one from the Alexandria database", "space_group": "P-31c", "cell": {"a": 7.972, "c": 13.07}, "sites": [["Rb", "2b", 0, 0, 0], ["K", "2c", "1/3", "2/3", 0.25], ["Tc", "2d", "2/3", "1/3", 0.25], ["Br", "12i", 0.0719, 0.4102, 0.6366]]}}, "notes_on_the_results": {"notes": ["DFT reaches this structure both by itself and after a learned potential has taken the relaxation's first steps. No distortion of lower symmetry was looked for, except any that an order of spins or orbitals brings, so the crystal may be unstable against one.", "The spins lie 7.6 Å or more apart and hardly couple, so they would be paramagnetic at all but the lowest temperatures."], "on_the_method": {"known_error": "On compounds with a large volume per atom in our tests, it missed measured formation enthalpies by 0.06 eV per atom and volumes by 1.7% on average. Its competing phases and elements may have used any of our builds. Put on one zero, their energies agreed within 0.13 meV per atom in nine of ten, but about one magnetic run in fifty ended in another state."}}, "run_times": {"relaxation_and_ground_state": ["The learned potential PET-MAD, first guess at the structure, which DFT may not use (18 atoms): 19 s on 4 vCPUs (AMD EPYC).", "r²SCAN+rVV10 single point, 5 runs (18 atoms, 18 k-points): from 16 s (light settings) to 47 s (spin-polarised, light settings) on 4 vCPUs (Intel Xeon), summing to 2.2 min.", "r²SCAN+rVV10 single point, 10 runs (spin-polarised, light settings): from 8 s (18 atoms, 32 k-points) to 49 s (36 atoms, 24 k-points) on 16 vCPUs (Intel Xeon), summing to 3.9 min.", "r²SCAN+rVV10 relaxation, 10 runs (spin-polarised): from 10 s (18 atoms, 12 k-points, 2 steps) to 80 s (36 atoms, 54 k-points, 2 steps) on 16 vCPUs (Intel Xeon), summing to 5.6 min.", "r²SCAN+rVV10 single point with band energies, 3 runs (36 atoms, 54 k-points, spin-polarised): from 1.9 min (bands at 21 k-points) to 5.5 min (bands at 68 k-points) on 16 vCPUs (Intel Xeon), summing to 12 min.", "Together these used 5.8 vCPU-hours."]}}